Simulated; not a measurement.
{"formula": "Fe3Cl8", "space_group": "C2/m", "property": "effective masses", "method": {"name": "r²SCAN+U+rVV10 without spin–orbit coupling or phonons, as the bare bands' conductivity masses, averaged over each edge's carriers at 300 K", "program": "The DFT code and BoltzTraP2 26.3.1"}, "notes": ["A carrier's mass is the harmonic mean over directions.", "The distance to the next band is the least at one k-point, among the states within 0.1 eV of the edge.", "The moments are held in their order, which a real crystal may have lost at 300 K. Another order, even of nearly the same energy, can halve or double a heavy mass.", "Values are capped at 50 mₑ. A heavier mass is only rough, and the interpolation's noise can make it far too light.", "These masses can depend strongly on the U, and with the same U two codes differed by a quarter in one of our tests. Real carriers in such a crystal may hop as small polarons, which are left out.", "The remaining notes are on the crystal's structure and ground state.", "In our tests on five chlorides and bromides, the gap in r²SCAN with a U was up to 1.5 eV too narrow.", "r²SCAN+U+rVV10 can choose the wrong magnetic order, or give one to a crystal that really has none."], "caution": "Some of these results are doubtful; see the notes after them.", "values": {"electron_mass_mₑ": "over 50", "electron_masses_by_direction_mₑ": {"at 19° from [101]": 28, "along b": 48, "at 20° from [10−1]": "over 50"}, "electron_density_of_states_mass_mₑ": 18, "effective_density_of_conduction_states_at_300_K_per_cm3": 1.9e+21, "distance_to_the_next_conduction_band_of_its_spin_eV": 0.0, "hole_mass_mₑ": "over 50", "hole_masses_by_direction_mₑ": {"along b": 29, "at 26° from [101]": "over 50", "at 14° from [10−1]": "over 50"}, "hole_density_of_states_mass_mₑ": 19, "effective_density_of_valence_states_at_300_K_per_cm3": 2e+21, "distance_to_the_next_valence_band_of_its_spin_eV": 0.3}, "structure": {"cell": {"a": 12.605, "b": 7.394, "c": 5.955, "beta": 86.91}, "sites": [["Fe", "2a", 0, 0, 0], ["Fe", "4i", 0.1728, 0, 0.3756], ["Cl", "4i", 0.1648, 0, 0.7522], ["Cl", "4i", 0.3378, 0, 0.2669], ["Cl", "8j", 0.0824, 0.2319, 0.2367]], "relaxed_in": "r²SCAN+U+rVV10 (U = 2.5 eV on Fe)", "starting_structure": "a calculated one from the Open Quantum Materials Database"}, "ground_state": {"method": "r²SCAN+U+rVV10", "program": "dft", "energy_above_hull_meV_per_atom": 53, "magnetic_order": "antiferromagnetic"}, "notes_on_the_results": {"notes": ["Electrons: 27.7 mₑ at 19° from [101], 48.3 along b and 340 at 20° from [10−1], with a harmonic mean of 50. Their density-of-states mass, with all bands and valleys, is 17.9 mₑ. At the edge's own wavevector, the next band of its spin lies 0.06 eV higher. Among the states within 0.1 eV of the edge, that vertical distance falls to zero.", "Holes: 28.7 mₑ along b, 340 at 26° from [101] and 720 at 14° from [10−1], with a harmonic mean of 77. Their density-of-states mass, with all bands and valleys, is 18.7 mₑ. At the edge's own wavevector, the next band of its spin lies 0.48 eV lower. Among the states within 0.1 eV of the edge, that vertical distance falls to about 0.30 eV.", "The magnetic cell is twice as large as the crystal's primitive cell. That folds the bands, so the next band can be the same one, brought from another wavevector."], "on_the_method": {"known_error": "We have no test on magnets or on bands as narrow as its electrons' and holes', whose masses depend strongly on the functional and the U, and whose real carriers often hop as small polarons."}}, "run_times": {"this_property": ["r²SCAN+U+rVV10 single point with band energies, 5 runs (22 atoms, 75 k-points, spin-polarised): from 11 s (bands at 1 k-point) to 86 s (bands at 320 k-points) on 16 vCPUs, summing to 3.6 min.", "BoltzTraP2, band interpolation and Boltzmann transport (22 atoms, 24 bands, 50 irreducible k-points): 6 s on 4 vCPUs (AMD EPYC).", "Together these used 58 vCPU-minutes."]}}